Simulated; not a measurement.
{"title": "F• breaking the C–Si back bond of (*Si)₂(*SiF)CF, from the C side, on Si(100)-(2×1), with one F on each dimer atom", "sort": "a radical's attack on a back bond", "process": "chemical etching, by neutral molecules or atoms in a vacuum, with no ions, light or solvent", "equation": "(*Si)₂(*SiF)CF + F(g) → (*Si)(*SiF)CF₂ + *Si•", "notation": "A star marks an atom that is bound to the rest of the solid, a dot a dangling bond, and (g) one molecule or atom in the gas.", "surface": "Si(100)-(2×1), with one F on each dimer atom. C took the place of the reacting Si atom.", "molecules": ["F, fluorine atom"], "series": [{"series": "A radical breaks one of a surface atom's bonds (the etchant: F; the surface: Si(100)-(2×1), with one F on each dimer atom; the site: 1; the atom's end groups: F; the atom's bonds to the solid: 3; the atom that the radical attacks: the reacting one; the reacting element: C; the kind of bond: one to the solid)", "what_changes": "the bond", "here": "to *Si (a back bond)"}, {"series": "A radical breaks one of a surface atom's bonds (the etchant: F; the surface: Si(100)-(2×1), with one F on each dimer atom; the site: 1; the bond: to *Si (a back bond); the atom's end groups: F; the atom's bonds to the solid: 3; the atom that the radical attacks: the reacting one)", "what_changes": "the reacting element", "here": "C"}, {"series": "A radical breaks one of a surface atom's bonds (the etchant: F; the surface: Si(100)-(2×1), with one F on each dimer atom; the site: 1; the atom's end groups at first: F; the atom that the radical attacks: the reacting one; the reacting element: C; the kind of bond: one to the solid; the earlier steps' gas: F₂)", "what_changes": "the number of earlier steps on that atom, and where an atom has unlike bonds the one that breaks", "here": "0, (*Si)₂(*SiF)CF, bond to *Si (a back bond)"}, {"series": "A radical breaks one of a surface atom's bonds (the etchant: X; the surface: Si(100)-(2×1), with one X on each dimer atom; the site: 1; the bond: to *Si (a back bond); the atom's end groups: X; the atom's bonds to the solid: 3; the atom that the radical attacks: the reacting one; the reacting element: C)", "what_changes": "the halogen X", "here": "F"}], "method": {"slab": "The slab was cut from the bulk crystal, with 7 atomic layers and an H-capped back. The lowest 2 layers and their H are held. For this record DFT relaxed all but the 32 held atoms of the slab's 80 (Si₅₅CH₁₆F₈), in a periodic cell of 10.87 by 10.87 Å at 90° (1.18 nm²) that is 25 Å high.", "dft": "Plane-wave PAW DFT, with a cutoff of 570 eV (around which the plane waves fade out), a 2×2 mesh of k-points shifted from Γ by 0.5 and 0.5 of a step, Gaussian smearing of 0.01 eV and a dipole correction. Each gas is one molecule in a box, at the same cutoff. Structures were converged on r²SCAN+rVV10's own forces, to 0.03 eV/Å unless a doubt says otherwise, by our optimiser, in which a learned potential only chooses the next point. Each energy is then a single point with a search for lower electronic states, magnetic ones included. The values in HSE06-D3(BJ), rev-vdW-DF2 and RPBE are such single points on r²SCAN+rVV10's structures, and not those methods' own minima or saddles. RPBE has no dispersion term, so can put a state that dispersion binds, as it does a large adsorbed molecule, far too high.", "search": "Paths were searched with the potential PET-MAD (PET-MAD-S 1.6, learned from r²SCAN without spin), with D3(BJ) added. From 2 choices of reacting atoms it relaxed 113 poses with the bonds half made, tried to climb from 9 of them to saddles, and drove the bonds from 26 other starts, and found 15 paths, repeats included. 2 of the lowest paths were then tried in DFT. A path, or another reaction altogether, may exist. Beside those counts, a second search from 26 new starts, with another learned potential, offered DFT one further path. Paths that begin after some other reaction were refused. That was so for 8 of the first search's tries, so another reaction may come first. Products with no other broken bond were also sought from every side of the bond. In a further try DFT led the etchant to the bond along 5 open lines, which PET-MAD had helped to choose. On a line, one of the etchant's atoms was held near points 0.2 Å apart while the rest relaxed roughly, and was then let go. Saddles were sought freely from the humps of any line that ended as asked. Of 5 starts, 1 gave the step's new bonds with no other change, and 4 took the etchant to another atom or bond. That gave no whole path that could be used.", "zero_point_terms": "They are harmonic, from the vibrations of 9 atoms at and around the reacting bonds, with all the others held.", "warnings": "The optimiser's points go through the program's interface for dynamics, which can warn of a trajectory's energy whenever the search jumps to an unrelated structure. A real change of electronic state at a given structure shows against its single point, and is then listed as a doubt."}, "known_errors": ["For five abstractions of H from silanes and germane by H or Br atoms in the gas, whose measured activation energies are 0.03 to 0.22 eV, r²SCAN+rVV10 and HSE06-D3(BJ) gave no barrier, and CCSD(T) on r²SCAN+rVV10's paths was 67% too low, so all missed our mark. The highest step of one atom's removal didn't predict the measured activation energies of eight whole etches of Si and SiO₂, and missed our mark. Three of those, all by halogens or their atoms, had a stage for which no path to a stable product was found, and the other five were off by 0.8 eV on average (about 80%).", "In a random 44 steps with a whole barrier, a harder search from another seed moved that by a mean 0.04 eV (3%), and lowered no highest saddle by over 0.05 eV, but in two it found only a barrier 0.3 or 0.5 eV (5 or 48%) higher. Of eight with a partial or stray path, it lowered one by 1.05 eV (75% of those barriers' mean). Of 11 with no barrier, it gave a saddle in one. ", "Energies are electronic ones, extrapolated to no smearing, with no zero-point, thermal or entropy terms and no spin–orbit coupling. They hold for this slab and coverage, and the slab's size wasn't varied for this case.", "So the lack of a path doesn't show that this step is hard."], "doubts": ["Semilocal DFT spreads an unpaired electron too widely, which usually lowers a radical's barriers, and can remove them.", "Some of these results are doubtful; see the notes after them."], "reacting_bonds": {"mechanism_searched": "The radical binds to the reacting C atom, and the bond parts. An attack on the bond's other atom is another step.", "where_the_product's_search_began": "directly", "bonds_to_form": ["C49–F81"], "bonds_to_break": ["C49–Si41"]}, "outcome": "No path for this step was found, so the barrier is unknown. The search ended thus: “The etchant had already reacted where the path began.” The product is the lowest that a separate search with the potential found, relaxed by DFT. One line along which DFT led the etchant ended with the step's bonds made and parted, but only after the etchant had bound to another atom and been led on from there.", "values": [{"quantity": "barrier", "definition": "No path was found.", "eV": null}, {"quantity": "reaction energy", "definition": "The energy of the surface after the step less that of the reactants apart. It's negative where the step releases energy.", "eV": {"r²SCAN+rVV10": -2.16, "HSE06-D3(BJ)": -1.99, "rev-vdW-DF2": -2.28, "RPBE": -1.78}, "agreement": "The slab's 3 methods with dispersion agree on the sign, and span 0.29 eV, or 13% of r²SCAN+rVV10's value. RPBE, without dispersion, has the same sign as r²SCAN+rVV10.", "zero_point_term_to_add_eV": {"r²SCAN+rVV10": 0.08}}], "states": {"about": "All of these are r²SCAN+rVV10's, unless a key names another method. An atom's number is its place in the cell, and a bonded neighbour is any atom within about 1.3 times the sum of the covalent radii, which at a saddle can be a mere contact. Energies count from the surface before the step, with any arriving gas far away. Bader's charges are left out where their basins were doubtful, and on a slab with covalent bonds between like atoms, where their signs can mislead. Löwdin's are on another scale, and are too positive by the electrons that their orbitals miss, as their mean shows. Atoms' moments are Hirshfeld's. A slab's gap and edges are those of the whole thin slab at its k-points, surface states and underside included, so they aren't the material's own. Those points omit Γ, so they can overstate even the slab's gap, and serve only to compare states. The dipole is the whole cell's, and is positive where its positive end is on top.", "in_order": [{"state": "the surface before the step", "is": "a minimum", "lengths_Å": {"C49–Si41": 1.98}, "bonded_neighbours_Å": {"Si41": "C49 1.98, Si37 2.34, Si34 2.40, Si50 2.41", "C49": "F73 1.41, Si48 1.98, Si41 1.98, Si52 2.02"}, "loewdin_charges_e": {"Si41": 0.26, "C49": -0.3, "mean of all atoms": 0.04}, "gap_eV": {"r²SCAN+rVV10": 1.37, "HSE06-D3(BJ)": 1.83}, "band_edges_from_the_vacuum_eV": {"r²SCAN+rVV10": {"highest_filled": -6.75, "lowest_empty": -5.38}, "HSE06-D3(BJ)": {"highest_filled": -7.12, "lowest_empty": -5.29}}, "dipole_e_Å": -0.99}, {"state": "the arriving gas", "is": "an atom of F", "bonded_neighbours_Å": {"F81": "none"}, "loewdin_charges_e": {"F81": 0.0, "mean of all atoms": 0.0}, "moments_muB": {"molecule": 1.0, "F81": 1.0}}, {"state": "the surface after the step", "is": "a minimum", "energy_eV": -2.16, "lengths_Å": {"C49–F81": 1.4, "C49–Si41": 3.42}, "bonded_neighbours_Å": {"Si41": "Si37 2.31, Si34 2.32, Si50 2.32", "C49": "F73 1.37, F81 1.40, Si52 2.01, Si48 2.03", "F81": "C49 1.40"}, "loewdin_charges_e": {"Si41": 0.01, "C49": 0.19, "F81": -0.24, "mean of all atoms": 0.04}, "moments_muB": {"cell": 1.0, "Si41": 0.49}, "gap_eV": {"r²SCAN+rVV10": 0.88, "HSE06-D3(BJ)": 1.21}, "band_edges_from_the_vacuum_eV": {"r²SCAN+rVV10": {"highest_filled": -6.32, "lowest_empty": -5.45}, "HSE06-D3(BJ)": {"highest_filled": -6.6, "lowest_empty": -5.39}}, "dipole_e_Å": -1.01}]}, "structures": {"about": "Positions in Å of the reacting groups and the atoms that hold them, with the vacuum along +z. The minima and saddles are r²SCAN+rVV10's. The slab is periodic in its plane, so two bonded atoms may be printed a cell apart.", "the surface before the step": "Si34 2.71 8.10 12.50; Si37 5.45 5.44 12.18; Si41 4.04 6.51 13.70; Si48 1.64 4.11 13.70; C49 3.24 4.92 14.56; Si50 5.83 7.56 14.93; Si52 4.66 3.50 14.75; F73 2.88 5.27 15.88", "the surface after the step": "Si34 2.69 8.21 12.40; Si37 5.41 5.45 12.21; Si41 4.22 6.91 13.55; Si48 1.57 3.94 13.84; C49 3.05 4.16 15.20; Si50 5.92 7.68 14.93; Si52 4.78 3.18 14.89; F73 3.22 5.43 15.70; F81 2.60 3.43 16.31"}, "notes_on_the_results": {"doubts": ["One of the potential's lowest adsorbed complexes reacted as DFT relaxed it, by this step or another, so there may be a way with no barrier."]}, "run_times": ["r²SCAN+rVV10 relaxation, with the learned potential PET-MAD choosing the steps, 8 runs (80 to 81 atoms): 57 to 1,044 s each on 16 vCPUs (AMD EPYC, Intel Xeon).", "r²SCAN+rVV10 single point, with a search for lower electronic states, 10 runs (80 to 81 atoms): 76 to 1,978 s each on 16 vCPUs (AMD EPYC, Intel Xeon).", "search for the step's paths with the learned potential PET-MAD and D3(BJ), 2 runs (81 atoms): 536 to 3,096 s each on 16 vCPUs (AMD EPYC).", "starts for a second search with the learned potential PET-MAD and D3(BJ), 2 runs (81 atoms): 180 to 268 s each on 8 vCPUs (AMD EPYC).", "searches for saddles and their ends with a learned potential, and not DFT, 2 runs (81 atoms): 48 to 134 s each on one shared H100.", "single points on a second search's paths with the learned potential PET-MAD and D3(BJ), 2 runs (81 atoms): 33 to 48 s each on 4 vCPUs (AMD EPYC).", "r²SCAN+rVV10 relaxation of a molecule in the DFT code, with the learned potential PET-MAD choosing the steps (1 atoms): 19 s on 8 vCPUs (AMD EPYC).", "r²SCAN+rVV10 single point of a molecule in the DFT code, with a search for lower electronic states (1 atoms): 22 s on 8 vCPUs (AMD EPYC).", "r²SCAN+rVV10 search for saddles and their ends in the DFT code, with the learned potential PET-MAD choosing the steps, 2 runs (81 atoms): 1,492 to 5,886 s each on 16 vCPUs (AMD EPYC, Intel Xeon).", "search for the lowest product with the learned potential PET-MAD and D3(BJ) (81 atoms): 194 s on 16 vCPUs (Intel Xeon).", "rev-vdW-DF2 single point of a molecule in the DFT code, with a search for lower electronic states (1 atoms): 17 s on 8 vCPUs (AMD EPYC).", "RPBE single point of a molecule in the DFT code, with a search for lower electronic states (1 atoms): 8 s on 8 vCPUs (AMD EPYC).", "HSE06-D3(BJ) single point of a molecule in the DFT code, with a search for lower electronic states (1 atoms): 10 s on 8 vCPUs (AMD EPYC).", "rev-vdW-DF2 single point, with a search for lower electronic states, 3 runs (80 to 81 atoms): 61 to 703 s each on 16 vCPUs (AMD EPYC, Intel Xeon).", "RPBE single point, with a search for lower electronic states, 3 runs (80 to 81 atoms): 50 to 381 s each on 16 vCPUs (AMD EPYC, AMD EPYC 9755, Intel Xeon).", "HSE06-D3(BJ) single point, with a search for lower electronic states, 3 runs (80 to 81 atoms): 17 to 22 s each on one H100.", "r²SCAN+rVV10 force constants by finite differences in the DFT code, 4 runs (80 to 81 atoms): 910 to 3,030 s each on 16 vCPUs (Intel Xeon).", "r²SCAN+rVV10 force constants by finite differences in the DFT code (1 atoms): 24 s on 8 vCPUs (AMD EPYC).", "search for open lines to the bond with the learned potential PET-MAD and D3(BJ) (81 atoms): 490 s on 16 vCPUs (Intel Xeon).", "r²SCAN+rVV10 search for a direct attack in the DFT code, with the learned potential PET-MAD choosing the steps, 5 runs (81 atoms): 2,480 to 7,203 s each on 16 vCPUs (AMD EPYC, Intel Xeon).", "search for an intact product with the learned potential PET-MAD and D3(BJ) (81 atoms): 279 s on 16 vCPUs (Intel Xeon)."]}